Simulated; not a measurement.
{"formula": "Sc2W2Si2C", "space_group": "C2/m", "property": "Bader charges", "method": {"name": "r²SCAN, with Bader's analysis of the density", "program": "our DFT code", "known_error": "In our tests on over 100 crystals, our DFT code's and VASP's mean charges of an element differed by 0.01 e in the median, and by about 0.3 e at most, in perchlorates, where our DFT code's match a calculation with all the electrons."}, "notes": ["A Bader charge is not an oxidation state: in a salt it's usually smaller, and in an alloy it also counts how the atoms share the space.", "Our own script averages the atoms' charges, and gives any maximum of the density on a bond between two like atoms of a non-metal or metalloid to those atoms.", "Electrons between the atoms, as in an electride, count as an atom's unless the density has a maximum there.", "The values leave out spin–orbit coupling."], "structure": {"cell": {"a": 10.988, "b": 3.628, "c": 6.852, "beta": 124.76}, "sites": [["Sc", "4i", 0.4303, 0, 0.7141], ["W", "4i", 0.2062, 0, 0.0888], ["Si", "4i", 0.1291, 0, 0.6471], ["C", "2a", 0, 0, 0]], "relaxed_in": "r²SCAN", "starting_structure": "a calculated one from the Alexandria database"}, "values": {"mean_charges_e": {"Sc": 1.63, "W": 0.24, "Si": -0.95, "C": -1.85}, "mean_basin_volumes_Å3": {"Sc": 11.1, "W": 17.9, "Si": 20.1, "C": 14.0}}, "ground_state": {"method": "r²SCAN", "program": "our DFT code", "energy_above_hull_meV_per_atom": 71, "magnetic_order": "none"}, "run_times": {"this_property": ["Our DFT code, r²SCAN single point with Bader charges (7 atoms, 882 k-points): 19 s on 16 vCPUs (Intel Xeon)."]}}